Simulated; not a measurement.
{"formula": "Ga2S3", "space_group": "Cc", "property": "infrared spectrum", "method": {"name": "r²SCAN, from the harmonic vibrations at Γ and the Born charges", "program": "dft", "known_error": "In our tests of r²SCAN on 200 measured infrared and Raman lines of 41 crystals, half of the frequencies were within 1.6% and nine in ten within 7%, soft ones worst, but no intensity was compared with a measurement."}, "notes": ["By symmetry, the optical modes are 13A′ + 14A″, seen in both Raman and infrared spectra.", "Only a few kinds of bond are examined in naming a mode's motion, so it may also stretch others.", "The lines are at their harmonic, transverse frequencies. Stability away from Γ wasn't calculated. Intensities are areas, averaged over directions and for a mole of the formula as it's written. A relative one has the largest as 100. Brackets give the direction of the field that is absorbed. Only the main shares of the kinetic energy are given.", "The remaining notes are on the crystal's structure and ground state.", "A crystal with this formula and space group has been made, but this one began from another, predicted structure, and needn't have the same arrangement of atoms.", "The gap in r²SCAN is typically 20 to 30% too narrow, by our tests."], "values": {"infrared_active_lines": 27, "strongest_line_cm-1": 308, "its_intensity_km_per_mol": 395, "total_intensity_km_per_mol": 1609, "highest_polar_longitudinal_frequency_cm-1": 429, "lines": [{"frequency_cm-1": 74, "symmetry": "A″ (∥ b)", "relative_intensity": 0, "raman_active": true, "kinetic_energy": "Ga 67%, S 33%"}, {"frequency_cm-1": 81, "symmetry": "A′ (⊥ b)", "relative_intensity": 1, "raman_active": true, "kinetic_energy": "Ga 60%, S 40%"}, {"frequency_cm-1": 105, "symmetry": "A″ (∥ b)", "relative_intensity": 2, "raman_active": true, "kinetic_energy": "S 72%, Ga 28%"}, {"frequency_cm-1": 110, "symmetry": "A′ (⊥ b)", "relative_intensity": 4, "raman_active": true, "kinetic_energy": "Ga 72%, S 28%"}, {"frequency_cm-1": 122, "symmetry": "A′ (⊥ b)", "relative_intensity": 12, "raman_active": true, "kinetic_energy": "S 69%, Ga 31%"}, {"frequency_cm-1": 123, "symmetry": "A″ (∥ b)", "relative_intensity": 0, "raman_active": true, "kinetic_energy": "Ga 77%, S 23%"}, {"frequency_cm-1": 141, "symmetry": "A′ (⊥ b)", "relative_intensity": 5, "raman_active": true, "kinetic_energy": "Ga 66%, S 34%"}, {"frequency_cm-1": 148, "symmetry": "A″ (∥ b)", "relative_intensity": 7, "raman_active": true, "kinetic_energy": "S 51%, Ga 49%"}, {"frequency_cm-1": 153, "symmetry": "A″ (∥ b)", "relative_intensity": 0, "raman_active": true, "kinetic_energy": "Ga 73%, S 27%"}, {"frequency_cm-1": 155, "symmetry": "A′ (⊥ b)", "relative_intensity": 0, "raman_active": true, "kinetic_energy": "Ga 71%, S 29%"}, {"frequency_cm-1": 176, "symmetry": "A″ (∥ b)", "relative_intensity": 2, "raman_active": true, "kinetic_energy": "S 56%, Ga 44%"}, {"frequency_cm-1": 230, "symmetry": "A′ (⊥ b)", "relative_intensity": 5, "raman_active": true, "kinetic_energy": "S 87%"}, {"frequency_cm-1": 266, "symmetry": "A″ (∥ b)", "relative_intensity": 8, "raman_active": true, "kinetic_energy": "Ga 56%, S 44%"}, {"frequency_cm-1": 272, "symmetry": "A″ (∥ b)", "relative_intensity": 0, "raman_active": true, "kinetic_energy": "S 58%, Ga 42%"}, {"frequency_cm-1": 284, "symmetry": "A′ (⊥ b)", "relative_intensity": 21, "raman_active": true, "kinetic_energy": "S 59%, Ga 41%"}, {"frequency_cm-1": 308, "symmetry": "A′ (⊥ b)", "relative_intensity": 100, "raman_active": true, "kinetic_energy": "S 75%, Ga 25%", "motion": "stretches Ga–S"}, {"frequency_cm-1": 313, "symmetry": "A′ (⊥ b)", "relative_intensity": 47, "raman_active": true, "kinetic_energy": "S 80%, Ga 20%", "motion": "stretches Ga–S"}, {"frequency_cm-1": 319, "symmetry": "A″ (∥ b)", "relative_intensity": 67, "raman_active": true, "kinetic_energy": "S 76%, Ga 24%", "motion": "stretches Ga–S"}, {"frequency_cm-1": 333, "symmetry": "A″ (∥ b)", "relative_intensity": 17, "raman_active": true, "kinetic_energy": "S 83%, Ga 17%", "motion": "stretches Ga–S"}, {"frequency_cm-1": 339, "symmetry": "A′ (⊥ b)", "relative_intensity": 3, "raman_active": true, "kinetic_energy": "S 83%, Ga 17%", "motion": "stretches Ga–S"}, {"frequency_cm-1": 342, "symmetry": "A′ (⊥ b)", "relative_intensity": 26, "raman_active": true, "kinetic_energy": "S 88%", "motion": "stretches Ga–S"}, {"frequency_cm-1": 343, "symmetry": "A″ (∥ b)", "relative_intensity": 7, "raman_active": true, "kinetic_energy": "S 92%", "motion": "stretches Ga–S"}, {"frequency_cm-1": 345, "symmetry": "A″ (∥ b)", "relative_intensity": 2, "raman_active": true, "kinetic_energy": "S 94%", "motion": "stretches Ga–S"}, {"frequency_cm-1": 383, "symmetry": "A″ (∥ b)", "relative_intensity": 3, "raman_active": true, "kinetic_energy": "S 69%, Ga 31%", "motion": "stretches Ga–S"}, {"frequency_cm-1": 383, "symmetry": "A′ (⊥ b)", "relative_intensity": 8, "raman_active": true, "kinetic_energy": "S 66%, Ga 34%", "motion": "stretches Ga–S"}, {"frequency_cm-1": 401, "symmetry": "A″ (∥ b)", "relative_intensity": 16, "raman_active": true, "kinetic_energy": "S 79%, Ga 21%", "motion": "stretches Ga–S"}, {"frequency_cm-1": 401, "symmetry": "A′ (⊥ b)", "relative_intensity": 44, "raman_active": true, "kinetic_energy": "S 80%, Ga 20%", "motion": "stretches Ga–S"}]}, "measured": ["Measured on Ga2S3 (γ, F-43m): zone-centre LO phonon 10.8 THz (298 K, infrared reflectivity)."], "structure": {"cell": {"a": 6.416, "b": 11.271, "c": 6.377, "beta": 108.69}, "sites": [["Ga", "4a", 0, 0.0841, 0], ["Ga", "4a", 0.0325, 0.2531, 0.5038], ["S", "4a", 0.1381, 0.413, 0.3655], ["S", "4a", 0.1489, 0.251, 0.8872], ["S", "4a", 0.1527, 0.0795, 0.3826]], "relaxed_in": "r²SCAN", "starting_structure": "a calculated one from the Materials Project"}, "ground_state": {"method": "r²SCAN", "program": "dft", "energy_above_hull_meV_per_atom": 0, "magnetic_order": "none"}, "notes_on_the_results": {"notes": ["The Born charges, as means over directions and each element's atoms, are 2.67 for Ga and −1.78 for S. A line's dipole needn't follow from the mean Born charges, since their principal values run from −2.46 to −0.90 for S."]}, "run_times": {"this_property": ["r²SCAN DFPT Γ-point phonons, permittivity and Born charges with their ground state (10 atoms, 80 k-points, further k-points of its own for the field's response): 62 s on 16 vCPUs (AMD EPYC)."]}}